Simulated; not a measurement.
{"formula": "Nb4Cr2Ge3C3", "space_group": "C2/c", "property": "magnetic ground state among collinear orders", "method": {"name": "r²SCAN", "program": "dft", "known_error": "On metals of V to Ni other than oxides and halides in our tests, it told rightly whether a magnet has a net moment or is an antiferromagnet in 82 of 96, made strong magnets' net moments 14% too large on average, and gave moments to 13 of 22 that have no magnetic order. Its competing phases and elements may have used any of our builds. Put on one zero, their energies agreed within 0.13 meV per atom in nine of ten, but about one magnetic run in fifty ended in another state."}, "notes": ["The moments are spins alone, and a site's is that within a sphere whose radius is about 0.4 of its atom's shortest bond.", "A label such as Ge1 counts that element's sites, in the structure's order.", "r²SCAN puts the magnetic metals Cr, Fe and Co too low in energy beside many of their compounds, so one that has been made can seem unstable, most of all where that element is among its competing phases.", "Plain r²SCAN's moments in the antiferromagnetic metals that we tested were about right where the measured ones are large, but 1 to 2 μB too high where those are about 2 μB or less. Plain r²SCAN also gives moments, small or large, to many metals that have no magnetic order."], "caution": "Some of these results are doubtful; see the notes after them.", "values": {"magnetic_order": "antiferromagnetic", "kind_of_order_is_decided_in_this_method": true, "net_moment_μB_per_formula_unit": 0.0, "site_moments_μB": {"Cr": [1.89, -1.89], "Ge1": [0.05, -0.05], "Ge2": [0.05, -0.05], "C1": [0.04, -0.04]}, "list_of_orders": [{"order": "the ground state's order (spins opposed in all of the Cr–Cr pairs at 2.83 Å, none at 4.05 Å and none at 4.28 Å)", "energy_meV_per_magnetic_atom": -38}, {"order": "spins opposed in all of the Cr–Cr pairs at 2.83 Å, none at 4.05 Å and all at 4.28 Å", "energy_meV_per_magnetic_atom": -7.7}, {"order": "parallel spins", "energy_meV_per_magnetic_atom": 0}, {"order": "spins opposed in none of the Cr–Cr pairs at 2.83 Å, none at 4.05 Å and all at 4.28 Å", "energy_meV_per_magnetic_atom": 15.4}]}, "structure": {"cell": {"a": 9.503, "b": 5.493, "c": 12.765, "beta": 104.27}, "sites": [["Nb", "8f", 0.115, 0.0863, 0.0952], ["Nb", "8f", 0.2203, 0.0815, 0.4046], ["Cr", "8f", 0.0528, 0.4183, 0.9152], ["Ge", "4e", 0, 0.8807, 0.25], ["Ge", "8f", 0.1493, 0.4329, 0.2503], ["C", "4c", 0.25, 0.25, 0], ["C", "8f", 0.0826, 0.2537, 0.4997]], "relaxed_in": "r²SCAN", "starting_structure": "a calculated one from the Open Quantum Materials Database"}, "ground_state": {"method": "r²SCAN", "program": "dft", "energy_above_hull_meV_per_atom": 38}, "notes_on_the_results": {"notes": ["By their coarse meshes of k-points, the list's energies can be several meV off.", "Spins are opposed in all of the Cr–Cr pairs at 2.75 Å. The spins form (1 0 −1) layers 1.9 to 2.3 Å apart, two up and two down.", "This is the lowest state found from 17 collinear starts. The list's distances and energies, per Cr, are from rougher runs with fewer k-points, on the structure relaxed from parallel spins. With the two compared states relaxed and with the full k-points, this state lies 47 meV per Cr below parallel spins. The list leaves out further states, from +17.1 up."]}}